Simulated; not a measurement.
{"series": "CH3NC(CH3)NCH2* + O* → CH3NC(CH3)NCH* + OH*, on the clean faces of conductors", "what_changes": "the face", "about": "These values are gathered from the members' own records, and the series may have further members that aren't given here. A pair of members is compared in the methods that have both. The methods disagree on it if two put it in opposite orders, each by more than any stated margin, and it's otherwise too close to tell if one is within that margin. Signs are counted likewise. A percentage is null where the mean size is within the margin. Agreement between methods doesn't show that they're right.", "quantities": [{"quantity": "the reaction's energy, in eV", "methods_and_checks": ["Plane-wave PAW DFT. rev-vdW-DF2 made the structures and vibrations, from starts that learned potentials proposed, and r²SCAN+rVV10, optB88-vdW and RPBE are single points on those structures. optB88-vdW is close kin to rev-vdW-DF2, so their agreement shows little, and RPBE has no dispersion, so it binds large fragments too weakly. A star marks what is adsorbed. Each fragment is alone in its cell on a clean face, where a film that grows is crowded and rough. Energies are electronic, with no zero-point energy unless they say so. Against 9 binding energies of H, O and small molecules on Ru, Rh and Ir, derived from measurements, the mean absolute error was 0.33 eV (29% of the mean size) in rev-vdW-DF2, 0.49 (43%) in r²SCAN+rVV10, 0.33 (29%) in optB88-vdW and 0.29 (25%) in RPBE. In rev-vdW-DF2, all of them were too strong. RPBE's error is mostly that of NH₃ and two alkanes, which it binds too weakly or not at all. In rev-vdW-DF2, 7 differences between them of over 0.2 eV (0.61 on average) were 25% off, and 100% had the right sign. So rev-vdW-DF2 missed our pass mark (0.2 eV and 25%, with differences under 50% off and 85% right in sign). Trends between faces are barely tested. No measured case had a halogen, a precursor or a large ligand, or was on Mo or a compound."], "members": [{"member": "Co(0001)", "rev-vdW-DF2": 0.07, "r²SCAN+rVV10": -0.14, "optB88-vdW": 0.14, "RPBE": 0.11}, {"member": "Cu(111)", "rev-vdW-DF2": -0.02, "r²SCAN+rVV10": -0.06, "optB88-vdW": 0.02, "RPBE": 0.01}, {"member": "Ir(111)", "rev-vdW-DF2": 0.38, "r²SCAN+rVV10": 0.34, "optB88-vdW": 0.44, "RPBE": 0.36}, {"member": "Ni(111)", "rev-vdW-DF2": 0.14, "r²SCAN+rVV10": 0.0, "optB88-vdW": 0.19, "RPBE": 0.22}, {"member": "Rh(111)", "rev-vdW-DF2": 0.26, "r²SCAN+rVV10": 0.18, "optB88-vdW": 0.33, "RPBE": 0.33}, {"member": "Ru(0001)", "rev-vdW-DF2": 0.56, "r²SCAN+rVV10": 0.58, "optB88-vdW": 0.62, "RPBE": 0.56}, {"member": "Ru(10-11)", "rev-vdW-DF2": 0.03, "r²SCAN+rVV10": -0.01, "optB88-vdW": 0.03, "RPBE": 0.06}, {"member": "Ru(10-15)", "rev-vdW-DF2": 0.34, "r²SCAN+rVV10": 0.34, "optB88-vdW": 0.41, "RPBE": 0.74}], "agreement": {"margin": 0.05, "all methods but RPBE": {"on_each_member's_sign": {"agree": 4, "disagree": 1, "too_close_to_tell": 3}, "on_each_pair's_order": {"agree": 22, "disagree": 2, "too_close_to_tell": 4}}, "all methods": {"on_each_member's_sign": {"agree": 4, "disagree": 1, "too_close_to_tell": 3}, "on_each_pair's_order": {"agree": 20, "disagree": 3, "too_close_to_tell": 5}}, "r²SCAN+rVV10 against rev-vdW-DF2": {"on_each_member's_sign": {"agree": 4, "disagree": 1, "too_close_to_tell": 3}, "on_each_pair's_order": {"agree": 23, "disagree": 1, "too_close_to_tell": 4}, "mean_difference": -0.0663, "mean_absolute_difference_as_percent_of_the_mean_size": 31.7, "mean_absolute_difference_in_changes_between_members_as_percent_of_their_mean_size": 36.1}, "optB88-vdW against rev-vdW-DF2": {"on_each_member's_sign": {"agree": 6, "disagree": 0, "too_close_to_tell": 2}, "on_each_pair's_order": {"agree": 24, "disagree": 0, "too_close_to_tell": 4}, "mean_difference": 0.0525, "mean_absolute_difference_as_percent_of_the_mean_size": 23.3, "mean_absolute_difference_in_changes_between_members_as_percent_of_their_mean_size": 10.4}, "RPBE against rev-vdW-DF2": {"on_each_member's_sign": {"agree": 6, "disagree": 0, "too_close_to_tell": 2}, "on_each_pair's_order": {"agree": 23, "disagree": 1, "too_close_to_tell": 4}, "mean_difference": 0.0787, "mean_absolute_difference_as_percent_of_the_mean_size": 37.2, "mean_absolute_difference_in_changes_between_members_as_percent_of_their_mean_size": 51.5}}}, {"quantity": "the barrier, as the rise from the reactants to the highest of them, the top and the products, in eV", "methods_and_checks": ["Plane-wave PAW DFT. rev-vdW-DF2 made the structures and vibrations, from starts that learned potentials proposed, and r²SCAN+rVV10, optB88-vdW and RPBE are single points on those structures. optB88-vdW is close kin to rev-vdW-DF2, so their agreement shows little, and RPBE has no dispersion, so it binds large fragments too weakly. A star marks what is adsorbed. Each fragment is alone in its cell on a clean face, where a film that grows is crowded and rough. Energies are electronic, with no zero-point energy unless they say so. Against 15 barriers of small molecules on Ru, Rh, Ir and NiAl, derived from measurements (three are those of functionals that match molecular beams, one of them RPBE), the mean absolute error was 0.41 eV (46% of the mean size) in rev-vdW-DF2, 0.50 (55%) in r²SCAN+rVV10, 0.35 (39%) in optB88-vdW and 0.16 (18%) in RPBE. On average rev-vdW-DF2 put the 7 from the gas 0.56 eV (77%) too low, the 5 splittings on the surface 0.29 eV (31%) too low and the 3 recombinations 0.28 eV (22%) too high. In rev-vdW-DF2, 29 differences between them of over 0.2 eV (0.87 on average) were 58% off, and 86% had the right sign. So rev-vdW-DF2 missed our pass mark (0.2 eV and 25%, with differences under 50% off and 85% right in sign). RPBE met it. Trends between faces are barely tested. No measured case had a halogen, a precursor or a large ligand, or was on Mo or a silicide."], "members": [{"member": "Co(0001)", "rev-vdW-DF2": 0.94, "r²SCAN+rVV10": 0.71, "optB88-vdW": 1.06, "RPBE": 1.01}, {"member": "Cu(111)", "rev-vdW-DF2": 0.8, "r²SCAN+rVV10": 0.94, "optB88-vdW": 0.82, "RPBE": 0.75}, {"member": "Ir(111)", "rev-vdW-DF2": 1.38, "r²SCAN+rVV10": 1.49, "optB88-vdW": 1.39, "RPBE": 1.32}, {"member": "Ni(111)", "rev-vdW-DF2": 1.24, "r²SCAN+rVV10": 1.21, "optB88-vdW": 1.32, "RPBE": 1.31}, {"member": "Rh(111)", "rev-vdW-DF2": 1.42, "r²SCAN+rVV10": 1.54, "optB88-vdW": 1.44, "RPBE": 1.39}, {"member": "Ru(0001)", "rev-vdW-DF2": 1.53, "r²SCAN+rVV10": 1.61, "optB88-vdW": 1.63, "RPBE": 1.56}, {"member": "Ru(10-11)", "rev-vdW-DF2": 1.32, "r²SCAN+rVV10": 1.38, "optB88-vdW": 1.33, "RPBE": 1.31}, {"member": "Ru(10-15)", "rev-vdW-DF2": 1.71, "r²SCAN+rVV10": 1.82, "optB88-vdW": 1.74, "RPBE": 1.97}], "agreement": {"margin": 0.05, "all methods but RPBE": {"on_each_member's_sign": {"agree": 8, "disagree": 0}, "on_each_pair's_order": {"agree": 25, "disagree": 1, "too_close_to_tell": 2}}, "all methods": {"on_each_member's_sign": {"agree": 8, "disagree": 0}, "on_each_pair's_order": {"agree": 23, "disagree": 1, "too_close_to_tell": 4}}, "r²SCAN+rVV10 against rev-vdW-DF2": {"on_each_member's_sign": {"agree": 8, "disagree": 0}, "on_each_pair's_order": {"agree": 26, "disagree": 1, "too_close_to_tell": 1}, "mean_difference": 0.045, "mean_absolute_difference_as_percent_of_the_mean_size": 8.5, "mean_absolute_difference_in_changes_between_members_as_percent_of_their_mean_size": 35.5}, "optB88-vdW against rev-vdW-DF2": {"on_each_member's_sign": {"agree": 8, "disagree": 0}, "on_each_pair's_order": {"agree": 26, "disagree": 0, "too_close_to_tell": 2}, "mean_difference": 0.0488, "mean_absolute_difference_as_percent_of_the_mean_size": 3.8, "mean_absolute_difference_in_changes_between_members_as_percent_of_their_mean_size": 14.2}, "RPBE against rev-vdW-DF2": {"on_each_member's_sign": {"agree": 8, "disagree": 0}, "on_each_pair's_order": {"agree": 24, "disagree": 0, "too_close_to_tell": 4}, "mean_difference": 0.035, "mean_absolute_difference_as_percent_of_the_mean_size": 5.6, "mean_absolute_difference_in_changes_between_members_as_percent_of_their_mean_size": 32.1}}}]}